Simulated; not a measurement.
{"material": "amorphous Zn₅₁Sn₂₈Ga₂₁ oxide", "family": "amorphous oxide semiconductors", "design": {"base": "Zn", "second": "Ga", "second_percent": 21, "third": "Sn", "third_percent": 28, "fourth": null, "fourth_percent": 0}, "nominal_atomic_percent": {"Ga": 8.81, "O": 58.07, "Sn": 11.74, "Zn": 21.38}, "method": "One cell of this glass, which learned potentials quenched from the melt and DFT then relaxed. One cell's values scatter about the glass's. Springs kept the hot anions from pairing. So fast a quench leaves more disorder than a real glass has, and the composition may really crystallise or unmix. VASP then calculated the cells in r²SCAN+rVV10 at one k-point, without spin. A cell counts as relaxed if no force is over 0.15 eV/Å. A learned potential proposes how the ions follow a strain or a field, and directions in which it slides are pinned. That can leave one cell's modulus a fifth too high. The moduli are Voigt's averages, an upper bound. Neighbours are counted within 1.32 times the cation's usual distance to its three nearest anions, and their means are over the cations. The mean bond length averages each kind of bond's median. The formation energy is from the elements' crystals and molecules, whose runs had their own cutoff and k-meshes, with no correction. The electrons' responses are plain r²SCAN's. ε∞ is from our DFT code, by perturbation theory on a 3×3×3 mesh, with the cells as VASP had relaxed them. The ions' part of κ is VASP's, with Born charges from a finite field at one k-point. The spectrum is VASP's, of independent electrons on a 3×3×3 mesh, with the empty bands raised by HSE06's shift. Tauc's line is fitted where α is 30,000 to 200,000 per cm, and no gap is given where it ends well below the cells' lowest transitions. The index is at 633 nm, from our DFT code's ε∞, with that spectrum's dispersion.", "check_against_measurements": {"summary": "Against measurements on dense films and bulk glasses of oxides and oxynitrides, this method's mean error, and its root-mean-square error in a change, were: density 1% low and 5% (45 cases); Young's modulus 18% low and 21% (29 cases); index 1% high and 3% (34 cases); dielectric constant κ 3% low and 37% (76 cases); Tauc gap 13% low and 23% (31 cases, and 1 with no value). Over amorphous materials of all sorts, they were 1% high and 2% for 50 bond lengths, and 1% high and 13% for 53 coordination numbers. No formation energy or thermal conductivity was compared. Those cases had ε∞ from VASP's finite field at one k-point, so the index and κ with our DFT code's ε∞ haven't been compared with measurements.", "properties": {"density": {"bar": "met", "least_change_taken_as_resolved": "12%"}, "Young's modulus": {"bar": "missed, with an error in a change of 21% (23% among films), against a bar of 11% and 64% for predicting no change", "least_change_taken_as_resolved": "26%"}, "refractive index": {"bar": "missed, with an error in a change of 4.1% among films, against a bar of 3.5% and 19% for predicting no change", "least_change_taken_as_resolved": "7%"}, "dielectric constant κ": {"bar": "missed, with an error in a change of 37% (45% among films), against a bar of 15% and 90% for predicting no change", "least_change_taken_as_resolved": "57%"}, "mean bond length": {"bar": "missed, with an error in a change of 2.7% among films, against a bar of 2% and 22% for predicting no change", "least_change_taken_as_resolved": "4%"}, "mean coordination number": {"bar": "missed, with an error in a change of 13% (15% among films), against a bar of 10% and 69% for predicting no change", "least_change_taken_as_resolved": "17%"}}}, "atoms_in_the_cell": {"Ga": 10, "O": 58, "Sn": 11, "Zn": 21}, "density_g_per_cm3": 5.726, "youngs_modulus_gpa": 114.057, "mean_coordination": 4.833, "mean_bond_length_angstrom": 2.0, "formation_energy_ev_per_atom": -1.727, "static_dielectric_constant": 12.536, "refractive_index": 2.057, "bulk_modulus_gpa": 102.26, "shear_modulus_gpa": 43.397, "electronic_dielectric_constant": 4.006, "hse06_gap_between_levels_at_gamma_ev": 2.039, "failures": [], "structure_from_the_learned_potential": {"cubic_cell_side_angstrom": 10.767, "positions_angstrom": {"Ga": [[8.233, 6.512, 3.672], [2.277, 8.365, 4.725], [3.668, 3.557, 3.325], [0.973, 3.501, 1.734], [6.825, 5.727, 6.303], [8.955, 10.43, 4.68], [9.518, 8.117, 10.19], [5.149, 4.015, 8.527], [3.102, 0.307, 5.118], [1.911, 0.677, 8.036]], "O": [[5.834, 2.557, 7.587], [9.587, 2.031, 7.592], [9.644, 1.391, 10.376], [7.583, 5.899, 2.045], [5.186, 5.147, 6.808], [2.692, 5.434, 10.646], [4.678, 7.319, 0.503], [6.637, 8.954, 0.869], [6.007, 0.463, 9.74], [7.011, 0.959, 1.319], [1.434, 2.228, 8.976], [7.096, 10.474, 4.041], [0.222, 7.457, 9.296], [0.588, 4.009, 10.72], [8.775, 8.22, 3.318], [1.039, 8.56, 6.107], [3.907, 0.025, 1.325], [7.991, 4.318, 6.856], [3.34, 6.782, 4.908], [3.29, 4.234, 8.199], [6.558, 2.882, 4.912], [1.214, 5.641, 6.051], [5.191, 2.425, 2.42], [1.845, 1.074, 6.256], [3.578, 9.324, 5.719], [3.309, 3.829, 5.328], [2.078, 4.482, 2.911], [5.281, 8.531, 3.335], [7.449, 0.537, 7.165], [8.049, 3.041, 2.556], [2.546, 2.458, 1.065], [10.077, 4.805, 8.39], [9.415, 9.499, 0.692], [0.032, 3.656, 4.967], [4.546, 2.899, 10.085], [3.163, 7.131, 8.027], [0.562, 10.313, 8.614], [6.716, 6.451, 4.677], [7.802, 6.772, 7.472], [2.84, 1.835, 3.781], [4.857, 4.923, 3.022], [0.337, 1.881, 2.353], [1.2, 9.946, 1.18], [9.615, 6.141, 4.897], [8.566, 9.368, 9.036], [10.497, 7.1, 1.056], [8.781, 1.536, 4.798], [5.788, 9.244, 7.136], [10.379, 10.24, 3.602], [3.579, 10.671, 8.338], [9.032, 9.39, 6.198], [10.325, 4.642, 2.495], [8.302, 6.707, 10.336], [4.811, 0.841, 5.756], [0.962, 7.51, 3.554], [8.627, 3.914, 10.387], [6.198, 5.185, 9.43], [2.415, 10.036, 3.693]], "Sn": [[8.13, 5.32, 8.896], [2.073, 0.663, 2.233], [10.245, 2.968, 9.292], [7.854, 2.343, 6.48], [0.702, 5.498, 4.018], [6.854, 1.6, 3.369], [5.508, 0.471, 7.772], [2.597, 3.535, 10.046], [10.567, 8.769, 2.274], [3.176, 5.588, 6.55], [5.107, 1.406, 0.557]], "Zn": [[9.428, 10.767, 7.861], [1.633, 2.724, 5.342], [6.534, 4.341, 2.511], [4.653, 8.998, 1.41], [4.854, 2.849, 5.845], [9.249, 5.439, 1.048], [10.181, 4.789, 6.487], [10.132, 7.945, 5.5], [3.886, 8.811, 7.538], [7.121, 9.027, 2.665], [4.878, 6.687, 3.715], [0.058, 10.657, 10.562], [3.844, 6.685, 9.773], [7.6, 8.694, 7.482], [7.565, 10.233, 10.562], [1.02, 8.38, 7.935], [8.413, 2.284, 0.776], [6.56, 7.003, 0.478], [9.806, 2.714, 3.567], [5.46, 9.496, 5.069], [1.002, 6.249, 10.597]]}}, "structure_relaxed_by_dft": {"cubic_cell_side_angstrom": 10.767, "positions_angstrom": {"Ga": [[8.228, 6.516, 3.674], [2.284, 8.367, 4.72], [3.661, 3.559, 3.323], [0.953, 3.506, 1.73], [6.817, 5.733, 6.302], [8.949, 10.419, 4.678], [9.523, 8.109, 10.191], [5.145, 4.016, 8.534], [3.113, 0.313, 5.11], [1.912, 0.682, 8.038]], "O": [[5.832, 2.556, 7.594], [9.592, 2.033, 7.594], [9.664, 1.396, 10.384], [7.576, 5.897, 2.044], [5.178, 5.141, 6.812], [2.715, 5.425, 10.665], [4.664, 7.312, 0.517], [6.639, 8.947, 0.854], [6.019, 0.47, 9.733], [7.012, 0.943, 1.332], [1.435, 2.238, 8.98], [7.086, 10.466, 4.042], [0.235, 7.448, 9.298], [0.577, 4.038, 10.712], [8.777, 8.225, 3.312], [1.04, 8.562, 6.103], [3.897, 0.033, 1.302], [7.979, 4.317, 6.868], [3.349, 6.783, 4.913], [3.278, 4.241, 8.208], [6.573, 2.897, 4.916], [1.212, 5.646, 6.046], [5.181, 2.411, 2.427], [1.855, 1.079, 6.256], [3.587, 9.33, 5.721], [3.307, 3.832, 5.331], [2.068, 4.486, 2.909], [5.28, 8.539, 3.323], [7.455, 0.539, 7.161], [8.047, 3.03, 2.559], [2.526, 2.456, 1.06], [10.075, 4.81, 8.391], [9.416, 9.498, 0.698], [0.027, 3.657, 4.973], [4.55, 2.899, 10.098], [3.16, 7.129, 8.026], [0.565, 10.308, 8.613], [6.707, 6.485, 4.684], [7.803, 6.772, 7.48], [2.832, 1.836, 3.779], [4.858, 4.923, 3.024], [0.325, 1.874, 2.35], [1.2, 9.945, 1.178], [9.612, 6.137, 4.901], [8.576, 9.363, 9.035], [10.507, 7.092, 1.061], [8.783, 1.528, 4.804], [5.789, 9.25, 7.138], [10.386, 10.243, 3.602], [3.589, 10.683, 8.336], [9.03, 9.383, 6.201], [10.306, 4.64, 2.499], [8.307, 6.695, 10.342], [4.828, 0.857, 5.741], [0.956, 7.508, 3.554], [8.602, 3.89, 10.369], [6.183, 5.213, 9.437], [2.427, 10.03, 3.677]], "Sn": [[8.122, 5.317, 8.898], [2.065, 0.664, 2.229], [10.241, 2.973, 9.29], [7.868, 2.345, 6.481], [0.694, 5.5, 4.017], [6.845, 1.599, 3.38], [5.514, 0.477, 7.764], [2.599, 3.536, 10.054], [10.571, 8.769, 2.271], [3.169, 5.588, 6.552], [5.124, 1.399, 0.554]], "Zn": [[9.435, 10.759, 7.856], [1.631, 2.728, 5.344], [6.536, 4.332, 2.516], [4.652, 9.006, 1.404], [4.864, 2.871, 5.846], [9.244, 5.444, 1.049], [10.178, 4.796, 6.491], [10.133, 7.948, 5.488], [3.888, 8.81, 7.543], [7.122, 9.031, 2.652], [4.876, 6.693, 3.704], [0.059, 10.642, 10.546], [3.863, 6.671, 9.765], [7.602, 8.693, 7.483], [7.574, 10.23, 10.553], [1.033, 8.37, 7.931], [8.418, 2.265, 0.782], [6.552, 6.993, 0.487], [9.806, 2.705, 3.578], [5.47, 9.482, 5.067], [1.011, 6.235, 10.596]]}}, "run_times": ["r²SCAN response to a field in our DFT code, 4 runs (98 to 100 atoms): 25 to 32 s each on one H100."]}